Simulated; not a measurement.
{"series": "Core levels after adsorption of SiCl4 on hydroxylated amorphous oxides", "what_changes": "the oxide", "about": "These values are gathered from the members' own records, and the series may have further members that aren't given here. A pair of members is compared in the methods that have both. The methods disagree on it if two put it in opposite orders, each by more than any stated margin, and it's otherwise too close to tell if one is within that margin. Signs are counted likewise. A percentage is null where the mean size is within the margin. Agreement between methods doesn't show that they're right.", "quantities": [{"quantity": "Si 2p3/2 binding energy from the clean face's vacuum level, in eV", "methods_and_checks": ["Plane-wave PAW DFT in VASP 6.6.1, as the difference of total energies with and without a core hole, corrected on a surface for the hole's periodic images. Each functional takes the same structure, which r²SCAN+rVV10 in our DFT code relaxed, mostly from a learned potential's proposal. Each element's binding energies are tied to one measured line, so the functionals' agreement on their size shows little, and it's their changes between members that test them. The runs have a frozen core, and on our test molecules r²SCAN's 2p shifts of Al, Si, P and S were on average 6 to 7% larger than all-electron PySCF's, by up to 0.6 eV, and some metals' were off by as large a share or more. A small shift whose initial- and final-state parts nearly cancel can be off by a larger one. A member with unlike atoms of an element gives the sort that its note names. Unless the quantity names an element, that atom can be of another element from one member to the next, as the one that binds comes first. Outside metals each face has its own zero, its vacuum level, so a change of binding energy between faces includes that of their potentials, and spectra wouldn't show it as it stands. Members can differ in their site and coverage, and their own records have the known errors."], "members": [{"member": "amorphous Al₂O₃ with 7.2 OH per nm²", "note": "2p3/2 of Si in SiCl4, bonded to 4 Cl, and to O of the surface; its sort is unchecked against measurements", "r²SCAN": 108.66, "HSE06": 108.75, "PBEsol": 108.37}, {"member": "amorphous InGaZnO₄ with 6.9 OH per nm²", "note": "2p3/2 of Si in SiCl4, bonded to 4 Cl, and to 2 O of the surface; its sort is unchecked against measurements", "r²SCAN": 108.29, "HSE06": 108.44, "PBEsol": 107.97}, {"member": "amorphous HfO₂ with 6.7 OH per nm²", "note": "2p3/2 of Si in SiCl4, bonded to 4 Cl, and to 2 O of the surface; its sort is unchecked against measurements", "r²SCAN": 107.71, "HSE06": 107.83, "PBEsol": 107.44}], "agreement": {"margin": 0.1, "all methods": {"on_each_member's_sign": {"agree": 3, "disagree": 0}, "on_each_pair's_order": {"agree": 3, "disagree": 0}}, "HSE06 against r²SCAN": {"on_each_member's_sign": {"agree": 3, "disagree": 0}, "on_each_pair's_order": {"agree": 3, "disagree": 0}, "mean_difference": 0.12, "mean_absolute_difference_as_percent_of_the_mean_size": 0.1, "mean_absolute_difference_in_changes_between_members_as_percent_of_their_mean_size": 6.3}, "PBEsol against r²SCAN": {"on_each_member's_sign": {"agree": 3, "disagree": 0}, "on_each_pair's_order": {"agree": 3, "disagree": 0}, "mean_difference": -0.293, "mean_absolute_difference_as_percent_of_the_mean_size": 0.3, "mean_absolute_difference_in_changes_between_members_as_percent_of_their_mean_size": 5.3}}}, {"quantity": "shift from free SiCl4's Si bonded to 4 Cl, in eV", "methods_and_checks": ["Plane-wave PAW DFT in VASP 6.6.1, as the difference of total energies with and without a core hole, corrected on a surface for the hole's periodic images. Each functional takes the same structure, which r²SCAN+rVV10 in our DFT code relaxed, mostly from a learned potential's proposal. Each element's binding energies are tied to one measured line, so the functionals' agreement on their size shows little, and it's their changes between members that test them. The runs have a frozen core, and on our test molecules r²SCAN's 2p shifts of Al, Si, P and S were on average 6 to 7% larger than all-electron PySCF's, by up to 0.6 eV, and some metals' were off by as large a share or more. A small shift whose initial- and final-state parts nearly cancel can be off by a larger one. A member with unlike atoms of an element gives the sort that its note names. Unless the quantity names an element, that atom can be of another element from one member to the next, as the one that binds comes first. Outside metals each face has its own zero, its vacuum level, so a change of binding energy between faces includes that of their potentials, and spectra wouldn't show it as it stands. Members can differ in their site and coverage, and their own records have the known errors."], "members": [{"member": "amorphous Al₂O₃ with 7.2 OH per nm²", "note": "2p3/2 of Si in SiCl4, bonded to 4 Cl, and to O of the surface; counted from free SiCl4's Si bonded to 4 Cl; its sort is unchecked against measurements", "r²SCAN": -1.54, "HSE06": -1.52, "PBEsol": -1.62}, {"member": "amorphous InGaZnO₄ with 6.9 OH per nm²", "note": "2p3/2 of Si in SiCl4, bonded to 4 Cl, and to 2 O of the surface; counted from free SiCl4's Si bonded to 4 Cl; its sort is unchecked against measurements", "r²SCAN": -1.91, "HSE06": -1.83, "PBEsol": -2.02}, {"member": "amorphous HfO₂ with 6.7 OH per nm²", "note": "2p3/2 of Si in SiCl4, bonded to 4 Cl, and to 2 O of the surface; counted from free SiCl4's Si bonded to 4 Cl; its sort is unchecked against measurements", "r²SCAN": -2.49, "HSE06": -2.45, "PBEsol": -2.55}], "agreement": {"margin": 0.1, "all methods": {"on_each_member's_sign": {"agree": 3, "disagree": 0}, "on_each_pair's_order": {"agree": 3, "disagree": 0}}, "HSE06 against r²SCAN": {"on_each_member's_sign": {"agree": 3, "disagree": 0}, "on_each_pair's_order": {"agree": 3, "disagree": 0}, "mean_difference": 0.0467, "mean_absolute_difference_as_percent_of_the_mean_size": 2.4, "mean_absolute_difference_in_changes_between_members_as_percent_of_their_mean_size": 6.3}, "PBEsol against r²SCAN": {"on_each_member's_sign": {"agree": 3, "disagree": 0}, "on_each_pair's_order": {"agree": 3, "disagree": 0}, "mean_difference": -0.0833, "mean_absolute_difference_as_percent_of_the_mean_size": 4.2, "mean_absolute_difference_in_changes_between_members_as_percent_of_their_mean_size": 5.3}}}, {"quantity": "Cl 2p3/2 binding energy from the clean face's vacuum level, in eV", "methods_and_checks": ["Plane-wave PAW DFT in VASP 6.6.1, as the difference of total energies with and without a core hole, corrected on a surface for the hole's periodic images. Each functional takes the same structure, which r²SCAN+rVV10 in our DFT code relaxed, mostly from a learned potential's proposal. Each element's binding energies are tied to one measured line, so the functionals' agreement on their size shows little, and it's their changes between members that test them. The runs have a frozen core, and on our test molecules r²SCAN's 2p shifts of Al, Si, P and S were on average 6 to 7% larger than all-electron PySCF's, by up to 0.6 eV, and some metals' were off by as large a share or more. A small shift whose initial- and final-state parts nearly cancel can be off by a larger one. A member with unlike atoms of an element gives the sort that its note names. Unless the quantity names an element, that atom can be of another element from one member to the next, as the one that binds comes first. Outside metals each face has its own zero, its vacuum level, so a change of binding energy between faces includes that of their potentials, and spectra wouldn't show it as it stands. Members can differ in their site and coverage, and their own records have the known errors."], "members": [{"member": "amorphous Al₂O₃ with 7.2 OH per nm²", "note": "2p3/2 of Cl in SiCl4, bonded to Si; the mean of 2 at 203.97 and 2 at 204.61 in r²SCAN; its sort is unchecked against measurements", "r²SCAN": 204.29, "HSE06": 204.29, "PBEsol": 204.26}, {"member": "amorphous InGaZnO₄ with 6.9 OH per nm²", "note": "2p3/2 of Cl in SiCl4, bonded to Si, and to Zn of the surface; its sort is unchecked against measurements", "r²SCAN": 203.55, "HSE06": 203.57, "PBEsol": 203.5}, {"member": "amorphous HfO₂ with 6.7 OH per nm²", "note": "2p3/2 of Cl in SiCl4, bonded to Si, and to Hf of the surface; its sort is unchecked against measurements", "r²SCAN": 203.11, "HSE06": 203.13, "PBEsol": 203.12}], "agreement": {"margin": 0.1, "all methods": {"on_each_member's_sign": {"agree": 3, "disagree": 0}, "on_each_pair's_order": {"agree": 3, "disagree": 0}}, "HSE06 against r²SCAN": {"on_each_member's_sign": {"agree": 3, "disagree": 0}, "on_each_pair's_order": {"agree": 3, "disagree": 0}, "mean_difference": 0.0133, "mean_absolute_difference_as_percent_of_the_mean_size": 0.0, "mean_absolute_difference_in_changes_between_members_as_percent_of_their_mean_size": 1.7}, "PBEsol against r²SCAN": {"on_each_member's_sign": {"agree": 3, "disagree": 0}, "on_each_pair's_order": {"agree": 3, "disagree": 0}, "mean_difference": -0.0233, "mean_absolute_difference_as_percent_of_the_mean_size": 0.0, "mean_absolute_difference_in_changes_between_members_as_percent_of_their_mean_size": 5.1}}}, {"quantity": "shift from free SiCl4's Cl bonded to Si, in eV", "methods_and_checks": ["Plane-wave PAW DFT in VASP 6.6.1, as the difference of total energies with and without a core hole, corrected on a surface for the hole's periodic images. Each functional takes the same structure, which r²SCAN+rVV10 in our DFT code relaxed, mostly from a learned potential's proposal. Each element's binding energies are tied to one measured line, so the functionals' agreement on their size shows little, and it's their changes between members that test them. The runs have a frozen core, and on our test molecules r²SCAN's 2p shifts of Al, Si, P and S were on average 6 to 7% larger than all-electron PySCF's, by up to 0.6 eV, and some metals' were off by as large a share or more. A small shift whose initial- and final-state parts nearly cancel can be off by a larger one. A member with unlike atoms of an element gives the sort that its note names. Unless the quantity names an element, that atom can be of another element from one member to the next, as the one that binds comes first. Outside metals each face has its own zero, its vacuum level, so a change of binding energy between faces includes that of their potentials, and spectra wouldn't show it as it stands. Members can differ in their site and coverage, and their own records have the known errors."], "members": [{"member": "amorphous Al₂O₃ with 7.2 OH per nm²", "note": "2p3/2 of Cl in SiCl4, bonded to Si; the mean of 2 at -2.75 and 2 at -2.10 in r²SCAN; counted from free SiCl4's Cl bonded to Si; its sort is unchecked against measurements", "r²SCAN": -2.43, "HSE06": -2.43, "PBEsol": -2.43}, {"member": "amorphous InGaZnO₄ with 6.9 OH per nm²", "note": "2p3/2 of Cl in SiCl4, bonded to Si, and to Zn of the surface; counted from free SiCl4's Cl bonded to Si; its sort is unchecked against measurements", "r²SCAN": -3.17, "HSE06": -3.15, "PBEsol": -3.2}, {"member": "amorphous HfO₂ with 6.7 OH per nm²", "note": "2p3/2 of Cl in SiCl4, bonded to Si, and to Hf of the surface; counted from free SiCl4's Cl bonded to Si; its sort is unchecked against measurements", "r²SCAN": -3.61, "HSE06": -3.6, "PBEsol": -3.58}], "agreement": {"margin": 0.1, "all methods": {"on_each_member's_sign": {"agree": 3, "disagree": 0}, "on_each_pair's_order": {"agree": 3, "disagree": 0}}, "HSE06 against r²SCAN": {"on_each_member's_sign": {"agree": 3, "disagree": 0}, "on_each_pair's_order": {"agree": 3, "disagree": 0}, "mean_difference": 0.01, "mean_absolute_difference_as_percent_of_the_mean_size": 0.3, "mean_absolute_difference_in_changes_between_members_as_percent_of_their_mean_size": 1.7}, "PBEsol against r²SCAN": {"on_each_member's_sign": {"agree": 3, "disagree": 0}, "on_each_pair's_order": {"agree": 3, "disagree": 0}, "mean_difference": 0.0, "mean_absolute_difference_as_percent_of_the_mean_size": 0.7, "mean_absolute_difference_in_changes_between_members_as_percent_of_their_mean_size": 5.1}}}, {"quantity": "shift from the substrate's own line, of a surface atom that the species has changed, in eV", "methods_and_checks": ["Plane-wave PAW DFT in VASP 6.6.1, as the difference of total energies with and without a core hole, corrected on a surface for the hole's periodic images. Each functional takes the same structure, which r²SCAN+rVV10 in our DFT code relaxed, mostly from a learned potential's proposal. Each element's binding energies are tied to one measured line, so the functionals' agreement on their size shows little, and it's their changes between members that test them. The runs have a frozen core, and on our test molecules r²SCAN's 2p shifts of Al, Si, P and S were on average 6 to 7% larger than all-electron PySCF's, by up to 0.6 eV, and some metals' were off by as large a share or more. A small shift whose initial- and final-state parts nearly cancel can be off by a larger one. A member with unlike atoms of an element gives the sort that its note names. Unless the quantity names an element, that atom can be of another element from one member to the next, as the one that binds comes first. Outside metals each face has its own zero, its vacuum level, so a change of binding energy between faces includes that of their potentials, and spectra wouldn't show it as it stands. Members can differ in their site and coverage, and their own records have the known errors."], "members": [{"member": "amorphous Al₂O₃ with 7.2 OH per nm²", "note": "1s of surface O bonded to H and Al, and to Si of the species; its sort is unchecked against measurements", "r²SCAN": 2.8, "HSE06": 2.81, "PBEsol": 2.66}, {"member": "amorphous InGaZnO₄ with 6.9 OH per nm²", "note": "2p3/2 of surface Zn bonded to 4 O, and to Cl of the species; its sort is unchecked against measurements", "r²SCAN": 0.25, "HSE06": 0.25, "PBEsol": 0.21}, {"member": "amorphous HfO₂ with 6.7 OH per nm²", "note": "4f7/2 of surface Hf bonded to 6 O, and to Cl of the species; its sort is unchecked against measurements", "r²SCAN": 0.56, "HSE06": 0.6, "PBEsol": 0.51}], "agreement": {"margin": 0.1, "all methods": {"on_each_member's_sign": {"agree": 3, "disagree": 0}, "on_each_pair's_order": {"agree": 3, "disagree": 0}}, "HSE06 against r²SCAN": {"on_each_member's_sign": {"agree": 3, "disagree": 0}, "on_each_pair's_order": {"agree": 3, "disagree": 0}, "mean_difference": 0.0167, "mean_absolute_difference_as_percent_of_the_mean_size": 1.4, "mean_absolute_difference_in_changes_between_members_as_percent_of_their_mean_size": 1.6}, "PBEsol against r²SCAN": {"on_each_member's_sign": {"agree": 3, "disagree": 0}, "on_each_pair's_order": {"agree": 3, "disagree": 0}, "mean_difference": -0.0767, "mean_absolute_difference_as_percent_of_the_mean_size": 6.4, "mean_absolute_difference_in_changes_between_members_as_percent_of_their_mean_size": 3.9}}}]}